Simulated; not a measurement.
{"formula": "CaRuO3", "space_group": "R-3c", "property": "orbital make-up of the electronic states", "method": {"name": "r²SCAN, with Löwdin's projections of the states", "program": "our DFT code", "known_error": "In our tests on 61 crystals, our DFT code and VASP agreed within 0.05 eV on a centre and 1 point on a share nine times in ten, but another choice of orbitals often changes a share by 10 to 60% of itself, and typically moves a centre by 0.1 eV, or by 0.3 for an early metal's d and 0.7 for a metal's p."}, "notes": ["Our DFT code projects the states on free atoms' orbitals, made orthogonal by Löwdin's method, and our own script averages over energy, so counts and shares are approximate.", "A shell's centre is the mean energy of the middle 80% of its filled states, over all its element's atoms, and its marks are the means around their 10% and 90% points. Its count includes its share of the bonds, so a formally empty shell has one too.", "What a shell has below the lowest energy that is counted, as in the 2s bands of N, O and F, is left out, so its count can be short.", "Energies are from the Fermi level, and states are counted down to −12 eV. A shell may have gaps between its marks, so its centre is a mean and needn't be a level. Weight in a distant band can pull a mark far out, and the centre too.", "Densities of states are of both spins, and are converged to about 5%, except beside narrow peaks and in dips. Those at the Fermi level are averaged over about 0.1 eV, so beside a steep edge they take in its tail.", "The rest of the states lies in shells that aren't named, such as most elements' outer s, or in no orbital, as between the atoms. Most metals' empty p shells aren't projected on, so their neighbours' counts and shares take in part of that weight.", "The empty d shell of Ca is projected on for the shares, and not for the counts.", "The d shell of Ca is wide enough to take in part of the neighbours' states, so its weight at the Fermi level can be too high.", "The remaining notes are on the crystal's structure and ground state.", "Without a U, r²SCAN can turn an insulating oxide or halide with moments into a metal.", "r²SCAN can give a metal moments that are too large, or that the real one lacks, and can choose the wrong order."], "caution": "The crystal's structure or ground state is in some doubt; see the notes after the results.", "values": {"filled_shells": {"Ru 4d": {"electrons_per_atom": 5.9, "centre_eV": -4.13, "lower_mark_eV": -7.5, "upper_mark_eV": -0.6}, "O 2p": {"electrons_per_atom": 5.0, "centre_eV": -4.57, "lower_mark_eV": -7.1, "upper_mark_eV": -2.1}}, "states_at_the_fermi_level_per_eV_per_atom": 0.33, "mean_states_per_eV_per_atom_in_ranges_from_the_fermi_level": {"−1.5 to 0 eV": 0.41, "−0.3 to 0 eV": 0.24, "0 to 0.3 eV": 0.34, "0 to 1.5 eV": 0.31}, "shares_at_the_fermi_level_percent": {"Ru 4d": 68, "O 2p": 28, "Ca 3d": 2, "the rest": 3}, "states_at_the_fermi_level_per_eV_per_atom_of_its_element": {"Ca 3d": 0.027, "Ru 4d": 1.13, "O 2p": 0.15}}, "structure": {"cell": {"a": 5.515, "c": 13.002}, "sites": [["Ca", "6a", 0, 0, 0.25], ["Ru", "6b", 0, 0, 0], ["O", "18e", 0.4154, 0, 0.25]], "relaxed_in": "r²SCAN", "starting_structure": "a calculated one from the Open Quantum Materials Database"}, "ground_state": {"method": "r²SCAN", "program": "our DFT code", "energy_above_hull_meV_per_atom": 30, "magnetic_order": "ferromagnetic"}, "notes_on_the_results": {"notes": ["Within 1.5 eV of the Fermi level the density of states, per eV and atom and averaged over about 0.1 eV, is highest (0.60) at −0.75 eV. It stays above half of that from −1.58 to −0.53 eV, which reaches beyond those 1.5 eV. Within 1.5 eV of the Fermi level it is lowest (0.12) at +1.35 eV.", "The remaining notes are on the crystal's structure and ground state.", "The crystal lies 30 meV per atom above another structure of this formula, a measured one (COD 1533864) in space group Pnma.", "The Ru ions lie on a symmetry axis and, by a rough count from the net moment, may have their d level partly filled, and no run started from a Jahn–Teller distortion that alternates from ion to ion. So r²SCAN could have missed a gap that needs such a distortion, or an order of the orbitals or charges.", "The ground state leaves out spin–orbit coupling, which is strong on Ru, and can change or remove the moments, and with them the order and any gap."]}, "run_times": {"this_property": ["Our DFT code, r²SCAN single point with density of states, 2 runs (10 atoms, 8×8×8 k-mesh, 15×15×15 k-mesh for the density of states, spin-polarised): 30 to 31 s each on 16 vCPUs (AMD EPYC).", "Of these, the runs added for the analysis of the shells (methods run: r²SCAN) used 8.0 vCPU-minutes.", "Of these, the runs added for the analysis of the Fermi level (methods run: r²SCAN) used 8.3 vCPU-minutes.", "A calculation may also rest on runs that weren't added for it."]}}